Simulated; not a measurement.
{"title": "A matched pair for the selective deposition of HfO₂: HfI₄, with Hacac as the inhibitor, on W(110) and on SiO₂", "precursor": "HfI₄ [hafnium tetraiodide]", "inhibitor": "Hacac [acetylacetone (enol)]", "co-reactant": "H₂O [water]", "series": ["Selective deposition: each precursor, after Hacac [acetylacetone (enol)], on two surfaces. The first is bare W(110), and the second is amorphous SiO₂ with 4.1 OH per nm²", "Selective deposition: HfI₄ [hafnium tetraiodide], after each inhibitor, on two surfaces. The first is bare W(110), and the second is amorphous SiO₂ with 4.1 OH per nm²"], "method": "Plane-wave PAW DFT, on periodic slabs. Learned potentials quenched any glass and proposed the poses and paths, and r²SCAN+rVV10 refined the lowest, so it gives the structures, bond lengths and charges. The other functionals' energies are single points on those structures, with hybrids only where the slab has a gap. A lower pose or path may exist, and only a few sorts of first reaction were searched. On a layer those were up to three sorts at what is left of the surface, and one attack on the inhibitor.", "known_errors": "Such calculations failed our test of whether they predict a measured selectivity. A kinetic rule, which we fixed beforehand, turned their energies into a call of growth on one surface, on the other, or with no selectivity. It was right for 22 of 50 published cases (44%), where always saying “no selectivity” is right for 25. Of the 25 selective cases it got 6 and had 3 backwards, and it called 9 of the other 25 selective. Where all the functionals agreed it was right for 19 of 38. On 24 further cases it got 11, as does that same guess. This tests the slabs, the energies and that rule together, and says nothing of any one energy's accuracy. The simpler comparisons of rates that are given here weren't tested themselves, and neither they nor the methods' agreement should be read as a forecast of whether or where a film grows. Each surface is one small, ideal patch, which is taken to stay as it is. A rate is that of the most reactive site that was found, however scarce, so a face with few such sites can seem as reactive as one with many. Steps, grain boundaries, dirt, later reactions, the precursor's decomposition in the gas and the growth of nuclei are left out, so a ratio of first steps' rates isn't a film's selectivity. This method's transition states missed our check against measurements: r²SCAN+rVV10 put 18 of 19, mostly of small molecules on silicon and metals, lower against the gas than experiments do, and was off by 0.38 eV on average (76% of their mean size, or 3.7 decades in a rate at 250 °C), and rev-vdW-DF2 by 0.30 eV (59%). A second check judged r²SCAN+rVV10's mean errors by pass marks that we fixed beforehand. Its measurements are mostly of small molecules, and its desorptions mostly of weakly bound ones, near 200 K. The 55 free-energy barriers to desorption from metals were 22% off, mostly too high, which passes, but is no better than guessing one value for all (rev-vdW-DF2 was 30% off, mostly too low, and misses). Without Au and Ag r²SCAN+rVV10's error is 32%, which would miss. The 31 on bare oxides and graphite were 18% off, which passes (rev-vdW-DF2 was 29% off, and misses). The 20 prefactors of desorption were 1.5 decades off, mostly too high, which only just passes, but is no better than guessing one value for all. The 16 free-energy barriers to a first reaction on metals were 26% off, mostly too low, which misses (rev-vdW-DF2 was 26% off, mostly too low, and misses). The 14 free-energy barriers to a layer's decomposition on metals were 51% off, mostly too high, which misses, and is no better than guessing one value for all (rev-vdW-DF2 was 50% off, and misses). The worst was four times too high, in a perfect layer that left its fragments no free site, and 3 more layers gave no value. The 10 chances that a precursor reacts at a collision were 4.2 decades off, too high in 8, which misses, and is no better than guessing one value for all (rev-vdW-DF2 was 4.0 decades off, too high in 8, and misses). About half of those references are our estimates from the dose that saturates a face, whereas the calculation is for its best site. The 12 chances that H₂ or CH₄ reacts at a collision with a metal were 1.6 decades off, too high in 12, which passes (rev-vdW-DF2 was 1.0 decades off, too high in 10, and passes). The 43 full layers' densities were 27% off, which misses. On metals the outcome was right for 42 of 43 molecules that react on heating, and 18 of 27 that leave whole, which misses. Another 5 of its slowest cases hadn't ended. No rate was checked for a precursor of Mo, Ru or Hf, on a native oxide, or for any precursor on a layer. The SiO₂ slab isn't in its lowest form. The values here count from the slab as it was prepared, unless they say otherwise.", "definitions": "Energies are electronic ones, in eV, with no zero-point term. A binding energy, a top and a reaction energy count from the surface and the molecule apart, and are negative where they lie lower. A reaction's top is its highest saddle, or what stands in for one, and its products may lie higher still. Its barrier is that top above the whole molecule's bound state, as it's given. No barrier was searched between that state and the gas or a path's start, so the desorption barrier is taken as the binding's size. A reaction's values are those of the site where its path was followed, and its product may lie lower at another. A table of the fastest reaction's rates takes each method's own fastest at each temperature. But on a layer each reaction's way in from the gas was followed too, and gives the top where it's the harder step. A layer's loss counts from the intact layer, with any co-reactant apart. It's that of one of the better-held molecules, so a weaker one may go sooner, and the last ones later. A method that has no value for it is given r²SCAN+rVV10's in the fates. Those and the uptakes are a freshly dosed layer's, before any co-reactant. A star marks what is bound to the surface, and ·H a molecule or ligand that has taken up a hydrogen.", "rates": {"about": "Rates are by transition-state theory, from each named method's energies on r²SCAN+rVV10's structures, with a value for each temperature. The spread is the range of the methods' logarithms. rev-vdW-DF2 and optB88-vdW are close kin, so their agreement shows little. Gases are ideal, with their translation, rigid rotation, symmetry number and spin. Calculated vibrations are r²SCAN+rVV10's harmonic ones, of the whole molecule and of the surface's light atoms that it engages. A small imaginary one counts as real, and any under 50 cm⁻¹ is raised to that. Vibrations from the clean face are r²SCAN+rVV10's harmonic ones for the same sort of state without the inhibitor, so they leave out any entropy that crowding takes. Estimated vibrations come from a rule of ours, which turns a gas's rigid motions into soft vibrations and is fitted to calculated ones, so their prefactors are only typical ones. On 919 calculated states, most of them outside that fit, it misses the free energy's thermal part by 12% on average (about 13-fold in a rate at 280 °C), and by far more with bulky ligands, so it's shifted to match a like calculated state where there is one. Every site is taken to cover 0.2 nm², to match the calculated one, to ignore its neighbours and to trap each molecule that strikes it while it's empty. Desorption follows from that by detailed balance. “At once” marks a constant over kT/h, about 10¹³ s⁻¹, where this theory fails and no spread is given. A reaction's rate is how fast an unreacted site is converted for good, if that were its only reaction. A product can fall back until its by-product leaves, or until a further step uses it up, which is assumed to take a second. Only the time that a site spends unreacted is counted, so a rate can exceed that step's. A layer's group that leaves as a molecule counts as lost only once it's in the gas. An H atom that splits off an arriving molecule on a metal is assumed not to return. The rate includes the wait for a molecule, so it can't exceed the collisions, and methods that all reach that limit may still differ on the barrier. Tunnelling, other conformers and a weakly bound molecule's free gliding are left out, so the spread isn't the whole error. These are single steps on an ideal face, and not rates of growth.", "celsius": [150, 250, 350], "pressures_Pa": {"precursor": 10, "inhibitor": 100, "co-reactant": 100}}, "surfaces": {"W(110)": {"is": "bare W(110)", "work_function_eV": {"r²SCAN+rVV10": 4.99}}, "SiO₂": {"is": "amorphous SiO₂ with 4.1 OH per nm²", "note": "This is one patch of 1.5 nm² of one glass, whose sites differ from each other and from other patches'. It has strained small rings, and hollows about 5 Å deep.", "its_form_here": "These are the values of another form of the surface, 0.02 eV below the prepared one in r²SCAN+rVV10, to which it relaxed once a molecule was taken off.", "slab's_band_edges_from_the_vacuum_eV": {"r²SCAN+rVV10": {"highest_filled": -7.92, "lowest_empty": -1.74}, "HSE06-D3(BJ)": {"highest_filled": -8.86, "lowest_empty": -1.55}}}}, "precursor_on_the_clean_surfaces": {"W(110)": {"cell": "1.13 nm², 64 atoms before the gas, 3×3 k-points and 510 eV", "whole_molecule": {"held_by": "4 bonds between its Hf and the face's W and 8 bonds between its I and the face's W", "shortest_distances_Å": {"its Hf to the face's W": 2.75, "its I to the face's W": 2.88}, "its_most_stretched_bond": "Hf–I, by 20%", "bader_charge_of_the_bound_molecule_e": -0.61, "binding_energy_eV": {"r²SCAN+rVV10": -5.53, "rev-vdW-DF2": -4.93, "optB88-vdW": -4.64, "spread": "0.89 eV (16%)"}, "vibrations": "calculated", "desorption": {"log10_prefactor_per_second_at_250_C": 18.0, "log10_rate_constant_per_second": {"r²SCAN+rVV10": [-46.6, -34.3, -25.9], "rev-vdW-DF2": [-39.4, -28.4, -21.0], "optB88-vdW": [-36.0, -25.7, -18.7], "spread": [10.6, 8.6, 7.2]}}}, "fastest_reaction_by_r²SCAN+rVV10_at_250_C": {"equation": "HfI₄ → HfI₃* + I*", "doubts": ["Some of these results are doubtful; see the notes after them."], "sort": "scission of its Hf–I bond", "lengths_at_its_top_Å": {"Hf–I, parting": 4.06}, "bader_charge_of_the_gas's_atoms_at_its_end_e": -0.66, "barrier_eV": {"r²SCAN+rVV10": 0.34, "rev-vdW-DF2": 0.22, "optB88-vdW": 0.17, "spread": "0.17 eV (50%)"}, "top_eV": {"r²SCAN+rVV10": -5.19, "rev-vdW-DF2": -4.7, "optB88-vdW": -4.47, "spread": "0.72 eV (14%)"}, "reaction_energy_eV": {"r²SCAN+rVV10": -5.5, "rev-vdW-DF2": -4.94, "optB88-vdW": -4.68, "spread": "0.82 eV (15%)"}, "vibrations": "calculated", "log10_prefactor_per_second_at_250_C": 12.3, "notes_on_the_results": {"doubts": ["By r²SCAN+rVV10 at 250 °C its product mostly falls back, so its rate rests on the assumed further step, and would be higher if that is quicker, as when its parts move apart on the metal or one of them desorbs."]}}, "log10_rate_of_the_fastest_reaction_per_site_per_second": {"r²SCAN+rVV10": [-0.4, -0.3, -0.3], "rev-vdW-DF2": [0.2, 0.1, 0.1], "optB88-vdW": [0.4, 0.3, 0.3], "spread": [0.8, 0.6, 0.6]}}, "SiO₂": {"cell": "1.45 nm², 101 atoms before the gas, 1×1 k-points and 540 eV", "whole_molecule": {"held_by": "2 bonds between its Hf and the face's O and 1 hydrogen bond between its I and the face's H", "shortest_distances_Å": {"its Hf to the face's O": 2.27, "its I to the face's H": 2.64}, "its_most_stretched_bond": "Hf–I, by 6%", "bader_charge_of_the_bound_molecule_e": -0.02, "binding_energy_eV": {"r²SCAN+rVV10": -1.35, "rev-vdW-DF2": -1.09, "optB88-vdW": -1.35, "HSE06-D3(BJ)": -1.64, "ωB97M-V": -1.52, "spread": "0.55 eV (41%)"}, "vibrations": "calculated", "desorption": {"log10_prefactor_per_second_at_250_C": 18.6, "log10_rate_constant_per_second": {"r²SCAN+rVV10": [3.4, 6.3, 8.3], "rev-vdW-DF2": [6.5, 8.8, 10.4], "optB88-vdW": [3.4, 6.3, 8.3], "HSE06-D3(BJ)": [0.0, 3.5, 5.9], "ωB97M-V": [1.4, 4.7, 6.9], "spread": [6.5, 5.3, 4.5]}}}, "fastest_reaction_by_r²SCAN+rVV10_at_250_C": {"equation": "O–H* + HfI₄ → O–HfI₃* + HI", "sort": "exchange of its I with the face's O–H", "lengths_at_its_top_Å": {"O–H, parting": 1.35, "H–I, forming": 1.8, "Hf–O, forming": 2.02}, "barrier_eV": {"r²SCAN+rVV10": 0.54, "rev-vdW-DF2": 0.51, "optB88-vdW": 0.49, "HSE06-D3(BJ)": 0.7, "ωB97M-V": 0.7, "spread": "0.21 eV (39%)"}, "top_eV": {"r²SCAN+rVV10": -0.81, "rev-vdW-DF2": -0.58, "optB88-vdW": -0.86, "HSE06-D3(BJ)": -0.94, "ωB97M-V": -0.83, "spread": "0.36 eV (44%)"}, "reaction_energy_with_the_by_product_in_the_gas_eV": {"r²SCAN+rVV10": -0.58, "rev-vdW-DF2": -0.41, "optB88-vdW": -0.64, "HSE06-D3(BJ)": -0.67, "ωB97M-V": -0.8, "spread": "0.39 eV (67%)"}, "the_same_with_the_product_settled_to_a_lower_form_which_the_rates_do_not_use_eV": {"r²SCAN+rVV10": -0.7, "rev-vdW-DF2": -0.58, "optB88-vdW": -0.75, "HSE06-D3(BJ)": -0.79, "ωB97M-V": -0.87, "spread": "0.29 eV (41%)"}, "desorption_barrier_of_the_by_product_eV": {"r²SCAN+rVV10": 0.32, "rev-vdW-DF2": 0.29, "optB88-vdW": 0.37, "HSE06-D3(BJ)": 0.41, "ωB97M-V": 0.3, "spread": "0.12 eV (38%)"}, "vibrations": "calculated", "log10_prefactor_per_second_at_250_C": 13.8}, "log10_rate_of_the_fastest_reaction_per_site_per_second": {"r²SCAN+rVV10": [4.0, 3.9, 3.9], "rev-vdW-DF2": [4.0, 3.9, 3.7], "optB88-vdW": [4.0, 3.9, 3.9], "HSE06-D3(BJ)": [4.0, 3.9, 3.9], "ωB97M-V": [4.0, 3.9, 3.9], "spread": [0.0, 0.0, 0.2]}}}, "inhibitor_on_the_clean_surfaces": {"W(110)": {"cell": "1.13 nm², 64 atoms before the gas, 3×3 k-points and 540 eV", "whole_molecule": {"held_by": "2 bonds between its O and the face's W and 6 bonds between its C and the face's W", "shortest_distances_Å": {"its O to the face's W": 2.01, "its C to the face's W": 2.2}, "its_most_stretched_bond": "C–O, by 11%", "bader_charge_of_the_bound_molecule_e": -1.36, "binding_energy_eV": {"r²SCAN+rVV10": -3.12, "rev-vdW-DF2": -2.61, "optB88-vdW": -2.42, "spread": "0.70 eV (22%)"}, "vibrations": "calculated", "desorption": {"log10_prefactor_per_second_at_250_C": 20.7, "log10_rate_constant_per_second": {"r²SCAN+rVV10": [-16.9, -9.7, -4.8], "rev-vdW-DF2": [-10.7, -4.7, -0.6], "optB88-vdW": [-8.5, -2.9, 0.9], "spread": [8.4, 6.8, 5.7]}}}, "fastest_reaction_by_r²SCAN+rVV10_at_250_C": {"equation": "Hacac → C₅H₇O₂* + H*, by C–H scission", "doubts": ["Some of these results are doubtful; see the notes after them."], "sort": "scission of one of its C–H bonds", "lengths_at_its_top_Å": {"C–H, parting": 1.46}, "bader_charge_of_the_gas's_atoms_at_its_end_e": -1.91, "barrier_eV": {"r²SCAN+rVV10": 0.19, "rev-vdW-DF2": 0.18, "optB88-vdW": 0.21, "spread": "0.03 eV (16%)"}, "vibrations": "calculated", "log10_prefactor_per_second_at_250_C": 13.2, "notes_on_the_results": {"doubts": ["Its reaction energy is that of a lower form of the product, to which no way was calculated."]}}, "log10_rate_of_the_fastest_reaction_per_site_per_second": {"r²SCAN+rVV10": [5.4, 5.4, 5.3], "rev-vdW-DF2": [5.4, 5.4, 5.3], "optB88-vdW": [5.4, 5.4, 5.3], "spread": [0.0, 0.0, 0.0]}, "other_reactions": [{"equation": "Hacac → acac* + H*, by O–H scission"}]}, "SiO₂": {"cell": "1.45 nm², 101 atoms before the gas, 1×1 k-points and 540 eV", "whole_molecule": {"held_by": "1 hydrogen bond between its O and the face's H", "shortest_distances_Å": {"its O to the face's H": 1.67}, "bader_charge_of_the_bound_molecule_e": 0.05, "binding_energy_eV": {"r²SCAN+rVV10": -1.15, "rev-vdW-DF2": -1.07, "optB88-vdW": -1.32, "HSE06-D3(BJ)": -1.18, "ωB97M-V": -1.15, "spread": "0.25 eV (22%)"}, "vibrations": "calculated", "desorption": {"log10_prefactor_per_second_at_250_C": 18.1, "log10_rate_constant_per_second": {"r²SCAN+rVV10": [5.5, 7.9, 9.5], "rev-vdW-DF2": [6.5, 8.7, 10.2], "optB88-vdW": [3.5, 6.3, 8.2], "HSE06-D3(BJ)": [5.1, 7.6, 9.3], "ωB97M-V": [5.5, 7.9, 9.6], "spread": [3.0, 2.4, 2.0]}}}, "fastest_reaction_by_r²SCAN+rVV10_at_250_C": {"equation": "OH* + Hacac → acac* + H₂O", "doubts": ["Some of these results are doubtful; see the notes after them."], "sort": "condensation of its O–H with the face's O–H group", "lengths_at_its_top_Å": {"O–H, parting": 1.37, "Si–O, parting": 1.82, "H–O, forming": 1.07, "Si–O, forming": 1.77}, "barrier_eV": {"r²SCAN+rVV10": 1.35, "rev-vdW-DF2": 1.36, "optB88-vdW": 1.5, "HSE06-D3(BJ)": 1.45, "ωB97M-V": 1.43, "spread": "0.15 eV (11%)"}, "desorption_barrier_of_the_by_product_eV": {"r²SCAN+rVV10": 0.53, "rev-vdW-DF2": 0.36, "optB88-vdW": 0.45, "HSE06-D3(BJ)": 0.33, "ωB97M-V": 0.49, "spread": "0.20 eV (38%)"}, "vibrations": "calculated", "log10_prefactor_per_second_at_250_C": 11.8, "notes_on_the_results": {"doubts": ["A stretch of its way has no located saddle, and a higher one may lie there."]}}, "log10_rate_of_the_fastest_reaction_per_site_per_second": {"r²SCAN+rVV10": [-4.3, -3.6, -3.2], "rev-vdW-DF2": [-5.4, -4.6, -4.0], "optB88-vdW": [-4.3, -3.5, -3.0], "HSE06-D3(BJ)": [-4.3, -4.2, -3.7], "ωB97M-V": [-4.2, -4.0, -3.8], "spread": [1.2, 1.1, 1.0]}, "other_reactions": [{"equation": "Hacac → acac* + H*, by O–H scission, opening one of the face's Si–O bonds", "notes_on_the_results": {"doubts": ["At 250 °C its product mostly falls back."]}}]}}, "inhibitor_layers": {"W(110)": {"form": "a layer of C₅H₇O₂ from Hacac, held by C–W and O–W bonds (Hacac → C₅H₇O₂* + ½ H₂)", "molecules_in_the_cell": 4, "molecules_per_nm2": 2.7, "height_Å": 4.1, "bonds_to_the_face": {"C–W": {"for_each_molecule": 4.0, "mean_Å": 2.34}, "O–W": {"for_each_molecule": 4.5, "mean_Å": 2.16}}, "share_of_the_face_hidden_from_above": 0.91, "widest_opening_from_above_Å": 1.3, "widest_opening_with_one_missing_Å": 5.1, "energy_of_adding_the_first_eV": {"r²SCAN+rVV10": -3.42, "rev-vdW-DF2": -3.03, "optB88-vdW": -3.04, "spread": "0.39 eV (11%)"}, "loss_by_H₂O": {"equation": "C₅H₇O₂* + H₂O → Hacac + OH*", "doubts": ["Some of these results are doubtful; see the notes after them."], "top_eV": {"r²SCAN+rVV10": 0.13, "rev-vdW-DF2": 0.26, "optB88-vdW": 0.24, "spread": "0.13 eV (100%)"}, "note": "In r²SCAN+rVV10 its top is crossed far faster than this, and the rate is set by the escape of what leaves.", "reaction_energy_with_the_by_product_adsorbed_eV": {"r²SCAN+rVV10": 0.06, "rev-vdW-DF2": 0.15, "optB88-vdW": 0.13, "spread": "0.09 eV"}, "reaction_energy_with_the_by_product_in_the_gas_eV": {"r²SCAN+rVV10": 2.45, "rev-vdW-DF2": 2.14, "optB88-vdW": 2.11, "spread": "0.34 eV (14%)"}, "the_same_with_the_product_settled_to_a_lower_form_which_the_rates_do_not_use_eV": {"r²SCAN+rVV10": 1.88, "rev-vdW-DF2": 1.63, "optB88-vdW": 1.62, "spread": "0.26 eV (14%)"}, "vibrations": "calculated", "notes_on_the_results": {"doubts": ["The layer is crowded, in that its weakest molecule gains 0.5 eV less than a lone one in r²SCAN+rVV10. Any one molecule's loss can relieve that, so a fast loss may only thin the layer."]}}}, "SiO₂": {"doubts": ["Some of these results are doubtful; see the notes after them."], "molecules_in_the_cell": 1, "molecules_per_nm2": 0.7, "height_Å": 4.3, "bonds_to_the_face": {"O–Si": {"for_each_molecule": 2.0, "mean_Å": 1.82}}, "hydrogen_bonds": {"the face's O–H to its O": {"for_each_molecule": 1.0, "mean_Å": 1.97}}, "share_of_the_face_hidden_from_above": 0.24, "widest_opening_from_above_Å": 8.0, "face's_protons_left_in_the_cell": {"O–H": 7}, "energy_of_adding_the_first_eV": {"r²SCAN+rVV10": -1.19, "rev-vdW-DF2": -1.0, "optB88-vdW": -1.19, "HSE06-D3(BJ)": -1.16, "ωB97M-V": -1.25, "spread": "0.25 eV (21%)"}, "notes_on_the_results": {"doubts": ["By r²SCAN+rVV10 this form wouldn't be taken up in 100 s at 100 Pa and then stay for a second, between 100 and 300 °C, so the layer may not form.", "The layer that we call full hides 24% of the face, not counting the face's own groups, and has an opening 8.0 Å wide. One more molecule can be added, and only our criterion on its energy stops the layer there."]}}}, "precursor_on_a_full_layer": {"W(110)": {"cell": "1.48 nm², with 140 atoms in the slab and its layer, 2×2 k-points and a cutoff of 540 eV", "whole_molecule": {"held_by": "no bond or hydrogen bond, going by distances", "shortest_distances_Å": {"its Hf to an inhibitor's H": 2.83}, "height_of_its_Hf_above_the_undisturbed_layer's_highest_heavy_atom_Å": 3.2, "bader_charge_of_the_bound_molecule_e": 0.02, "binding_energy_eV": {"r²SCAN+rVV10": -0.57, "rev-vdW-DF2": -0.48, "optB88-vdW": -0.68, "spread": "0.20 eV (35%)"}, "vibrations": "estimated", "desorption": {"log10_rate_constant_per_second": {"r²SCAN+rVV10": [12.3, "at once", "at once"], "rev-vdW-DF2": ["at once", "at once", "at once"], "optB88-vdW": [11.0, 12.4, "at once"]}}}, "fastest_reaction_by_r²SCAN+rVV10_at_250_C": {"equation": "[C₅H₇O₂]* + HfI₄ → I* + [C₅H₇O₂]HfI₃*, where the inhibitor's group is in square brackets", "doubts": ["Some of these results are doubtful; see the notes after them."], "sort": "an attack at the O that anchors the inhibitor, with a ligand going to the face's W", "lengths_at_its_top_Å": {"Hf–I, parting": 2.75, "Hf–O, forming": 2.85}, "barrier_eV": {"r²SCAN+rVV10": 1.48, "rev-vdW-DF2": 1.55, "optB88-vdW": 1.55, "spread": "0.07 eV (5%)"}, "top_eV": {"r²SCAN+rVV10": 0.91, "rev-vdW-DF2": 1.08, "optB88-vdW": 0.87, "spread": "0.21 eV (23%)"}, "reaction_energy_eV": {"r²SCAN+rVV10": -0.25, "rev-vdW-DF2": -0.15, "optB88-vdW": -0.3, "spread": "0.15 eV (60%)"}, "vibrations": "estimated", "log10_prefactor_per_second_at_250_C": 12.1, "notes_on_the_results": {"doubts": ["By r²SCAN+rVV10 at 250 °C its product mostly falls back, so its rate rests on the assumed further step, and would be higher if that is quicker."]}}, "log10_rate_of_the_fastest_reaction_per_site_per_second": {"r²SCAN+rVV10": [-13.9, -12.7, -12.9], "rev-vdW-DF2": [-15.8, -13.8, -13.7], "optB88-vdW": [-13.4, -12.2, -12.5], "spread": [2.4, 1.6, 1.2]}}, "SiO₂": "It wasn't calculated, since this layer isn't shown to stay at any of these temperatures, by any of the methods."}, "precursor_on_a_layer_with_one_molecule_missing": {"W(110)": {"cell": "1.48 nm², with 126 atoms in the slab and its layer, 2×2 k-points and a cutoff of 540 eV", "not_searched": ["No further reaction was searched, since in the learned potential the precursor reacts freely with the face itself."], "whole_molecule": {"held_by": "bonding of its Hf to the face's W and bonding of its I to the face's W", "shortest_distances_Å": {"its Hf to the face's W": 2.82}, "height_of_its_Hf_above_the_undisturbed_layer's_highest_heavy_atom_Å": -1.0, "bader_charge_of_the_bound_molecule_e": -0.45, "binding_energy_eV": {"r²SCAN+rVV10": -3.72, "rev-vdW-DF2": -3.22, "optB88-vdW": -3.03, "spread": "0.69 eV (19%)"}, "vibrations": "estimated", "desorption": {"log10_prefactor_per_second_at_250_C": 18.8, "log10_rate_constant_per_second": {"r²SCAN+rVV10": [-24.7, -16.4, -10.7], "rev-vdW-DF2": [-18.8, -11.6, -6.7], "optB88-vdW": [-16.5, -9.8, -5.2], "spread": [8.2, 6.6, 5.5]}}}, "fastest_reaction_by_r²SCAN+rVV10_at_250_C": {"equation": "HfI₄ → HfI₃* + I*", "doubts": ["Some of these results are doubtful; see the notes after them."], "sort": "scission of its Hf–I bond", "lengths_at_its_top_Å": {"Hf–I, parting": 4.15}, "barrier_eV": {"r²SCAN+rVV10": 0.7, "rev-vdW-DF2": 0.69, "optB88-vdW": 0.55, "spread": "0.15 eV (21%)"}, "top_eV": {"r²SCAN+rVV10": -3.01, "rev-vdW-DF2": -2.53, "optB88-vdW": -2.49, "spread": "0.52 eV (17%)"}, "reaction_energy_eV": {"r²SCAN+rVV10": -3.14, "rev-vdW-DF2": -2.66, "optB88-vdW": -2.61, "spread": "0.53 eV (17%)"}, "vibrations": "from the clean face and estimated", "log10_prefactor_per_second_at_250_C": 13.1, "notes_on_the_results": {"doubts": ["By r²SCAN+rVV10 at 250 °C its product mostly falls back, so its rate rests on the assumed further step, and would be higher if that is quicker, as when its parts move apart on the metal or one of them desorbs."]}}, "log10_rate_of_the_fastest_reaction_per_site_per_second": {"r²SCAN+rVV10": [-6.6, -5.2, -4.2], "rev-vdW-DF2": [-6.5, -5.1, -4.1], "optB88-vdW": [-4.7, -3.6, -2.9], "spread": [1.9, 1.6, 1.3]}}, "SiO₂": "It wasn't calculated, since this layer isn't shown to stay at any of these temperatures, by any of the methods."}, "comparison": {"about": "These are calculated steps on ideal slabs, and no forecast of whether or where a film grows, even where the methods agree. A rule that we built on such steps called 22 of 50 published cases of selective deposition rightly (44%), where always saying “no selectivity” gets 25. What follows comes from the same states as the rates above. The precursor's uptake is how often an empty site gains it for at least a second. Where the bound molecule stays that long, every collision is assumed to count, less any that a calculated saddle before that state turns back. Otherwise it's the collisions times the chance of its likeliest reaction that leaves its central atom there. It has a range where a product can fall back or carry that atom off, or where the whole molecule, if it ignored its neighbours, would fill most sites but leaves within a second, as the further step that uses that state up takes a second or no time. Where r²SCAN+rVV10 has a by-product leave within that second, its calculated exit is the further step, and gives no range. By our own criterion the inhibitor stays where a lone molecule takes the layer's form within 100 s at 100 Pa, and then can't return to the gas within a second. A form that loses an H to a metal, or an acidic one to a bare metallic nitride's N or a metal's adsorbed O (whose hop to the metal is assumed), stays instead unless it's over 0.2 eV uphill in free energy, with that H adsorbed or gone as H₂ at 0.1 Pa, and always where we lack the H's energy. The layer is then taken to be complete, unless heat removes one of its molecules, or takes one over the top of a scission on a metal (other than a β hydrogen's), within a second, which may only thin it, and the precursor then has no rate. Nor has it where a form that wouldn't last crosses such a top, or loses one of two fragments other than H, sooner than it returns to the gas. Otherwise, where no form stays the surface is taken to be clean, though a few molecules may still break there, and where only another form does, whose layer wasn't calculated, the precursor has no rate. A layer is full by our own cut-off on what a further molecule gains, and a missing molecule's site is as it was before the inhibitor came. Further bonds, cross-links and reactions of a molecule's leftover ligands are left out, and only a few sorts of loss were searched. A form that has given off a by-product is assumed not to return, though on a hydroxylated oxide it might, by taking a neighbouring OH's proton.", "the_inhibitor's_fate": {"W(110)": {"note": "These leave out its decomposition, which has no calculated rate.", "r²SCAN+rVV10": ["stays unless it decomposes", "stays unless it decomposes", "stays unless it decomposes"], "rev-vdW-DF2": ["stays unless it decomposes", "stays unless it decomposes", "stays unless it decomposes"], "optB88-vdW": ["stays unless it decomposes", "stays unless it decomposes", "stays unless it decomposes"]}, "SiO₂": {"r²SCAN+rVV10": ["reacts too slowly to stay", "doesn't stay", "doesn't stay"], "rev-vdW-DF2": ["reacts too slowly to stay", "doesn't stay", "doesn't stay"], "optB88-vdW": ["reacts too slowly to stay", "doesn't stay", "doesn't stay"], "HSE06-D3(BJ)": ["reacts too slowly to stay", "doesn't stay", "doesn't stay"], "ωB97M-V": ["reacts too slowly to stay", "reacts too slowly to stay", "doesn't stay"]}}, "log10_of_the_precursor's_uptake_on_W(110)_over_that_on_SiO₂": {"without the inhibitor": {"r²SCAN+rVV10": [0.0, 0.0, 0.0], "rev-vdW-DF2": [0.0, 0.0, 0.2], "optB88-vdW": [0.0, 0.0, 0.0], "spread": [0.0, 0.0, 0.2]}}, "at_250_C": {"the inhibitor": "By r²SCAN+rVV10, on W(110) the inhibitor stays unless it decomposes, and on SiO₂ it doesn't stay. On W(110) the layer's form comes from scission of its O–H bond, but a lone molecule mostly reacts by scission of one of its C–H bonds, from which no way to that form was calculated. On W(110) no rate is given for the layer's loss by heat. On SiO₂ the inhibitor would react in about 10^3.6 s, so a longer dose or a slightly lower barrier would leave some of it.", "without the inhibitor": "By r²SCAN+rVV10, on W(110) the precursor binds by 5.5 eV and stays, and is assumed to be taken up at every collision, which is an upper limit, as any barrier on its way in is left out. On SiO₂ the precursor is taken up by reacting (O–H* + HfI₄ → O–HfI₃* + HI), at about 10^4 s⁻¹. Its calculated uptake is within tenfold on the two by all 3 methods. It's over 1 s⁻¹ on both by all 3 methods."}}, "run_times": {"about": "Measured hours of all the calculations that this pair draws on, most of which other records share. A card is a GPU.", "programs": ["dft", "dft", "PET-MAD-S 1.6.0", "simple-dftd3 1.7"], "r²SCAN+rVV10": {"core_hours": 758.09}, "rev-vdW-DF2": {"core_hours": 128.91}, "optB88-vdW": {"core_hours": 108.98}, "HSE06-D3(BJ)": {"core_hours": 0.98, "card_hours": 0.09}, "ωB97M-V": {"core_hours": 7.06, "card_hours": 0.18}, "searches, and other runs": {"core_hours": 401.6, "card_hours": 0.23}}}